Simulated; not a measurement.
{"formula": "Mg7Rh2Sn2", "space_group": "Immm", "property": "optical response and colour of a metal", "method": {"name": "r²SCAN", "program": "dft", "known_error": "In our tests on 21 metals, its reflectance near 633 nm missed the measured one by 4 percentage points in the median, but by 19 to 28 in copper, TiN and AuAl₂, and in an earlier test by 38 in VN."}, "notes": ["The spectrum is that of independent particles, without local fields or spin–orbit coupling. The free electrons' damping isn't calculated, but taken as 0.1 eV. The transitions between bands are smeared by 0.1 eV, and their lifetimes, which would smooth peaks and dips, are left out.", "A reflectance is a flat surface's at normal incidence, and the colour is that of its mirror reflection in daylight. They and ε are means over polarisations. The film is free-standing and has that mean ε, and the sunlight is AM1.5G. The sphere is far smaller than the wavelength, and a value for a range is a mean over photon energy.", "The lowest plasmon is taken as the first energy at which ε₁ rises through zero with an ε₂ under 2, or under 5 if that zero is sharp. The strongest peak of energy loss can lie far higher. Over 8 eV ε₁ often grazes zero, so the plasmon can be many eV wide, and another zero could have counted. Its energy hasn't been tested against measurement."], "values": {"unscreened_plasma_energy_of_free_electrons_eV": 5.01, "least_unscreened_plasma_energy_over_polarisations_eV": 4.65, "polarisation_of_plasmon_and_onset": "along a", "lowest_plasmon_eV": 12.89, "interband_onset_eV": null, "reflectance_percent": {"450 nm": 57, "550 nm": 55, "633 nm": 56, "650 nm": 55}, "permittivity_at_633_nm": {"ε1": -1.9, "ε2": 19}, "interband_ε2": {"0.5 eV": 63, "0.75 eV": 40, "1 eV": 25, "1.25 eV": 22, "1.5 eV": 20, "2 eV": 19, "3 eV": 13, "5 eV": 5.3}, "plasmonic_quality_−ε1/ε2_at_633_nm": 0.1, "colour_CIELAB": {"L*": 79, "a*": 1, "b*": -1, "C*": 2}, "sunlight_absorbed_by_an_opaque_piece_percent": 38, "daylight_through_a_10_nm_film_percent": 24, "width_of_hyperbolic_range_eV": 0.0, "absorption_of_a_small_sphere_in_water_um2_per_um3": {"400 to 700 nm": 16, "700 to 1350 nm": 6.2}, "mean_interband_ε2_from_800_to_2500_nm": 31}, "structure": {"cell": {"a": 4.546, "b": 8.87, "c": 10.655}, "sites": [["Mg", "2a", 0, 0, 0], ["Mg", "4j", 0.5, 0, 0.1517], ["Mg", "8l", 0, 0.2732, 0.1423], ["Rh", "4h", 0, 0.2548, 0.5], ["Sn", "4i", 0, 0, 0.3486]], "relaxed_in": "r²SCAN", "starting_structure": "a calculated one from the Alexandria database"}, "ground_state": {"method": "r²SCAN", "program": "dft", "energy_above_hull_meV_per_atom": 68, "magnetic_order": "none"}, "notes_on_the_results": {"notes": ["The free electrons' plasma energy is 5.01 eV (5.3 along a, 5.1 along b and 4.7 along c). The plasmon is given for light polarised along a, where the crystal conducts best. With the transitions between bands, the lowest plasmon lies at 12.89 eV, where that polarisation's ε₁ rises through zero and ε₂, with the free electrons' part, is 0.58.", "For light polarised along a, the ε₂ of the transitions between bands is already over 1 at 0.3 eV, the lowest energy that is looked at, so no onset is given. A clear window, in which it stays under 1 just above the plasmon, is looked for only where the plasmon lies under 5 eV.", "At 633 nm, by axis, ε is −0.45 + 17i along a, −7.0 + 18i along b and 1.8 + 22i along c. Depending on the polarisation, it reflects 52% along a, 61% along b and 54% along c, a contrast of 9 points.", "The absorption of a small sphere of it in water has no strong, clear peak between 0.5 and 5 eV, but rises to 94 μm² per μm³ by 5 eV. The sphere's plasmon needs ε₁ near −3.5 and a small ε₂.", "From 1.66 eV to 2.13 eV, ε₁ is negative for one polarisation and positive for another. But to count as hyperbolic it has to be larger in size than ε₂ in both, and no such range is 0.05 eV wide. Within that stretch it comes nearest at 1.84 eV, where ε is −0.06 + 17i along a, −7.6 + 19i along b and 2.0 + 21i along c."]}, "run_times": {"this_property": ["r²SCAN single point with independent-particle optics (11 atoms, 288 k-points, 144-point k-mesh for the optics, 141 bands, k·p interpolation between the k-points): 2.0 min on 4 vCPUs (AMD EPYC)."]}}